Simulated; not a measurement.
{"formula": "C30H18F4", "space_group": "P-1", "property": "relaxed structure and formation energy", "method": {"name": "r²SCAN+rVV10", "program": "dft", "known_error": "On molecular and organic crystals with hydrogen in our tests, none with a Hubbard U, it put 14 formation energies 0.1 eV per atom below their measured enthalpies, and made volumes 5% too small, on average. Its competing phases and elements may have used any of our builds. Put on one zero, their energies agreed within 0.13 meV per atom in nine of ten, but about one magnetic run in fifty ended in another state."}, "notes": ["The hull is built from a list of measured and predicted phases of these elements, in the same method. Most of those were relaxed by a learned potential and then loosely by DFT, which in a few left the potential's cell as it was.", "The formation energy leaves out zero-point energy, which matters with so much hydrogen.", "The cohesive energy is relative to free atoms, and not to free molecules.", "An organic compound can lie far above the hull and still keep, since its bonds change only over high barriers.", "The groups are judged by their atoms' distances, and leave out bonds to metals.", "A label such as C1 counts that element's sites, in the structure's order.", "The formation energy is relative to graphite, H₂ molecules and F₂ molecules.", "Our list of phases has no other structure of this formula, so none was compared."], "caution": "Some of these results are doubtful; see the notes after them.", "values": {"formation_energy_eV_per_atom": -0.123, "energy_above_hull_meV_per_atom": 221, "cohesive_energy_eV_per_atom": 5.45, "band_gap_eV": 1.55, "gap_is_direct": false, "least_direct_gap_eV": 1.72, "density_g_per_cm3": 1.54, "volume_Å3_per_atom": 9.43, "magnetic_order": "none", "covalent_groups_of_non_metals_per_formula_unit": {"C30H18F4": 1}, "dimensions_of_bonding": 0, "is_polar": false, "nearest_neighbours_Å": {"C–H": 1.08, "C–C": 1.34, "C–F": 1.35}, "neighbours": {"C1, C3, C4 and C12": "3 C at 1.40 to 1.46 Å", "C2, C5, C6, C7, C8, C10, C11, C13 and C15": "1 H at 1.08 to 1.09 Å and 2 C at 1.34 to 1.46 Å (C–C–C 116 to 127°)", "C9 and C14": "1 F at 1.35 Å and 2 C at 1.38 to 1.39 Å", "H1, H2, H3, H4, H5, H6, H7, H8 and H9": "1 C at 1.08 to 1.09 Å", "F1 and F2": "1 C at 1.35 Å"}, "lowest_mixture_of_other_formulas": [{"formula": "C", "share_of_atoms": 0.51}, {"formula": "CH4", "space_group": "I-43m", "share_of_atoms": 0.337, "formation_energy_eV_per_atom": -0.258, "structure_is_from": "the Materials Project"}, {"formula": "HF", "space_group": "Cmc2_1", "share_of_atoms": 0.154, "formation_energy_eV_per_atom": -1.678, "structure_is_from": "our own calculations"}], "energy_above_that_mixture_meV_per_atom": 221}, "structure": {"cell": {"a": 3.8, "b": 9.592, "c": 13.741, "alpha": 79.03, "beta": 87.42, "gamma": 86.07}, "sites": [["C", "2i", -0.0007, 0.1502, 0.4837], ["C", "2i", 0.0126, 0.301, 0.4652], ["C", "2i", 0.1475, 0.9236, 0.4263], ["C", "2i", 0.1515, 0.0739, 0.4098], ["C", "2i", 0.1624, 0.3732, 0.3797], ["C", "2i", 0.2292, 0.8749, 0.2553], ["C", "2i", 0.2898, 0.861, 0.0801], ["C", "2i", 0.294, 0.8422, 0.3526], ["C", "2i", 0.3169, 0.3923, 0.8828], ["C", "2i", 0.3201, 0.1533, 0.3245], ["C", "2i", 0.3231, 0.2981, 0.309], ["C", "2i", 0.3687, 0.7996, 0.1781], ["C", "2i", 0.3921, 0.3351, 0.9807], ["C", "2i", 0.4081, 0.7926, 0.0041], ["C", "2i", 0.4294, 0.3302, 0.8035], ["H", "2i", 0.0523, 0.9669, 0.229], ["H", "2i", 0.0995, 0.6402, 0.4798], ["H", "2i", 0.133, 0.9606, 0.0649], ["H", "2i", 0.1653, 0.4883, 0.367], ["H", "2i", 0.2973, 0.3865, 0.0411], ["H", "2i", 0.3575, 0.3823, 0.7295], ["H", "2i", 0.4565, 0.0973, 0.2714], ["H", "2i", 0.4581, 0.3543, 0.2438], ["H", "2i", 0.4627, 0.748, 0.3804], ["F", "2i", 0.122, 0.5171, 0.8649], ["F", "2i", 0.3232, 0.8518, 0.9102]], "relaxed_in": "r²SCAN+rVV10", "before_relaxation": {"source": "a measured one from the Crystallography Open Database", "space_group": "P-1", "cell": {"a": 4.015, "b": 9.821, "c": 13.736, "alpha": 78.74, "beta": 86.02, "gamma": 84.26}, "sites": [["C", "2i", 0.0089, 0.1455, 0.4865], ["C", "2i", 0.0277, 0.2927, 0.4704], ["C", "2i", 0.1467, 0.9273, 0.4261], ["C", "2i", 0.1589, 0.0725, 0.4127], ["C", "2i", 0.1815, 0.3622, 0.3874], ["C", "2i", 0.2206, 0.8714, 0.2576], ["C", "2i", 0.2874, 0.8563, 0.0821], ["C", "2i", 0.2972, 0.8476, 0.3509], ["C", "2i", 0.3145, 0.3865, 0.8814], ["C", "2i", 0.3286, 0.1503, 0.3285], ["C", "2i", 0.3377, 0.2892, 0.3162], ["C", "2i", 0.3639, 0.7981, 0.1792], ["C", "2i", 0.3866, 0.3318, 0.9777], ["C", "2i", 0.4114, 0.79, 0.0071], ["C", "2i", 0.4316, 0.3257, 0.8027], ["H", "2i", 0.0556, 0.9435, 0.2389], ["H", "2i", 0.0683, 0.658, 0.4818], ["H", "2i", 0.1526, 0.9397, 0.0683], ["H", "2i", 0.1836, 0.4585, 0.3776], ["H", "2i", 0.303, 0.3751, 0.0299], ["H", "2i", 0.3752, 0.3666, 0.7384], ["H", "2i", 0.4359, 0.1036, 0.2807], ["H", "2i", 0.4483, 0.337, 0.2601], ["H", "2i", 0.4589, 0.7748, 0.3714], ["F", "2i", 0.1162, 0.5076, 0.8635], ["F", "2i", 0.3313, 0.8476, 0.9133]]}}, "measured": ["Measured at an unlisted temperature: a = 4.015 Å, b = 9.821 Å, c = 13.736 Å, α = 78.74°, β = 86.02° and γ = 84.26° (Dong et al., CrystEngComm, 2012; COD 7214756). The relaxed volume is 7.1% smaller. In the measured cell, the relaxed fractional coordinates put every atom but H within 0.16 Å of its measured place, and every H within 0.31 Å. A measured place of H is often rough, above all where it was found with X-rays, which hardly see H and put it too near the atom that it is bonded to."], "notes_on_the_results": {"notes": ["DFT reaches this structure both by itself and after a learned potential has taken the relaxation's first steps. No distortion of lower symmetry was looked for, except any that an order of spins or orbitals brings, so the crystal may be unstable against one.", "Its volume ends 7% smaller than in the measured structure from which it began. The calculation leaves out thermal and zero-point expansion.", "The strongest bonds, judged by their lengths, form separate C₃₀H₁₈F₄ groups, and the shortest contact between those is H–H at 2.08 Å. Between atoms other than H it is C–F at 3.17 Å.", "No moments survive from a start with parallel spins.", "The band gap is indirect, from the zone-boundary point k = (0, 0, 0.5) to the zone-boundary point k = (0.5, 0, 0). The least direct gap lies at the zone-boundary point k = (0, 0, 0.5). Here k is in the reciprocal axes of the conventional cell.", "In our tests on crystals of molecules, so narrow a gap in r²SCAN+rVV10 was typically 25 to 40% narrower than HSE06's, which may itself be too narrow."]}, "run_times": {"relaxation_and_ground_state": ["The learned potential PET-MAD, first guess at the structure, which DFT may not use (52 atoms): 33 s on 4 vCPUs (AMD EPYC).", "r²SCAN+rVV10 single point, 2 runs (52 atoms, 20 k-points, spin-polarised): 11 to 13 s each on 16 vCPUs (AMD EPYC).", "r²SCAN+rVV10 relaxation, 5 runs (52 atoms): from 8 s (16 k-points, 2 steps) to 26 s (20 k-points, 13 steps) on 16 vCPUs (AMD EPYC), summing to 84 s.", "r²SCAN+rVV10 single point with band energies, 2 runs (52 atoms, 20 k-points): 13 s (bands at 59 k-points) and 18 s (bands at 112 k-points) on 16 vCPUs (AMD EPYC).", "Together these used 39 vCPU-minutes."]}}